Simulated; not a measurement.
{"formula": "SrBPO5", "space_group": "P3_121", "property": "surface energy and band edges", "of": {"face": "(2 1 -3 0)", "terminations": ["2 O (out of BO2), with O (out of 3 O) at 0.36 Å, O (out of BO3) at 0.98 Å, Sr2P2O2 (out of Sr2BP2O2) at 1.13 Å and O at 1.49 Å beneath it as cut", "B (out of Sr2BP2O2), with BO2 (out of BO3) at 0.22 Å, O at 0.34 Å, 2 O (out of 3 O) at 0.79 Å, O at 0.95 Å, B (out of BO2) at 1.11 Å and SrPO at 1.32 Å beneath it as cut"]}, "method": {"name": "r²SCAN on a slab", "program": "dft"}, "notes": ["The cut isn't flat, but goes round some atoms.", "The cut breaks 12.9 Sr–O (2.48 to 2.80 Å) and 3.2 B–O (1.52 Å) bonds per nm², for the two new faces together.", "The slab's two sides differ, so its energy and stress are their means, and any pair of numbers is in the order of the terminations.", "The slab is bare and stoichiometric. A learned potential (PET-OMat) chose its cut.", "The remaining notes are on the crystal's structure and ground state.", "The gap in r²SCAN is typically 20 to 30% too narrow, by our tests."], "caution": "Some of these results are doubtful; see the notes after them.", "values": {"mean_surface_energy_J_per_m2": null, "ionisation_energy_eV": null, "electron_affinity_eV": null}, "structure": {"cell": {"a": 6.864, "c": 6.823}, "sites": [["Sr", "3a", 0.3936, 0, "1/3"], ["B", "3a", 0.9013, 0, "1/3"], ["P", "3b", 0.4047, 0, "5/6"], ["O", "3b", 0.9557, 0, "5/6"], ["O", "6c", 0.1381, 0.5869, 0.3119], ["O", "6c", 0.1498, 0.3373, 0.0387]], "relaxed_in": "r²SCAN", "starting_structure": "a measured one from the Crystallography Open Database", "slab": {"atoms": 192, "thickness_A": 18.0, "surface_cell": {"a": 6.82, "b": 18.16, "gamma": 90.0}}}, "ground_state": {"method": "r²SCAN", "program": "dft", "energy_above_hull_meV_per_atom": 0, "magnetic_order": "none"}, "notes_on_the_results": {"notes": ["As cut, the slab has an electric field inside, from a polar cut or from charge that passes between its sides, and it wasn't relaxed. Another termination of this face needn't have one. Such a field tilts a slab's levels, and makes its energy depend on its thickness. So its figures are unreliable, and none is given as a value."], "on_the_method": {"known_error": "None applies, since it gives no value."}}, "run_times": {"this_property": ["The learned potential PET-OMat, first guess at the structure, which DFT may not use (24 atoms): 10 s on 4 vCPUs (AMD EPYC).", "The learned potential PET-OMat, screening and relaxations of candidate slabs, 4 runs (at most 128 atoms): from 2.1 min (1 face) to 8.9 min (12 faces) on 16 vCPUs, summing to 18 min.", "r²SCAN relaxation in a fixed cell, 4 runs (cell with vacuum): from 35 s (48 atoms, 9 k-points, 8 steps) to 3.4 min (192 atoms, 3 k-points, 9 steps) on 16 vCPUs (AMD EPYC), summing to 5.9 min.", "r²SCAN single point, 15 runs: from 15 s (48 atoms, 9 k-points, cell with vacuum) to 10 min (192 atoms, 24 k-points, cell with vacuum) on 16 vCPUs (AMD EPYC), summing to 41 min.", "r²SCAN single point, 5 runs: from 21 s (24 atoms, 42 k-points) to 35 s (48 atoms, 4 k-points, cell with vacuum) on 4 vCPUs (AMD EPYC), summing to 2.4 min.", "r²SCAN single point with band energies, 2 runs (cell with vacuum): 69 s (72 atoms, 9 k-points, bands at 16 k-points) and 7.1 min (192 atoms, 6 k-points, bands at 11 k-points) on 16 vCPUs (AMD EPYC).", "r²SCAN single point with band energies, 2 runs (24 atoms, bands at 1 k-point): 10 s (18 k-points) and 11 s (3×3×3 k-mesh) on 4 vCPUs (AMD EPYC).", "HSE06 single point with band energies (24 atoms, 18 k-points, bands at 1 k-point): 22 s on 16 vCPUs (AMD EPYC).", "HSE06 single point, 2 runs (cell with vacuum): 8.3 min (48 atoms, 4 k-points) and 53 min (120 atoms, 2 k-points) on 16 vCPUs (AMD EPYC).", "Together these used 36 vCPU-hours.", "These runs were for 5 cuts of its faces together."]}}